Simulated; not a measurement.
{"formula": "Cr2NiRh5", "space_group": "I4/mmm", "property": "magnetocrystalline anisotropy and orbital moments", "method": {"name": "r²SCAN with spin–orbit coupling, in the projected form, by second variation, summed by tetrahedra, without the spins' canting", "program": "dft", "known_error": "On 20 ferromagnetic metals in our tests, given their measured structures and orders, it had the measured easy direction for 16 and the anisotropy constant within a factor of two for 10, but another order can reverse its sign. r²SCAN has no unique form for spins that can tilt. On 60 random magnets with small cells, in the DFT code but with smearing, older PAW data and coarser k-meshes, the spin–orbit part in its multicollinear form, which we trust less, differed from the projected form's by a median of 21%, and had the other sign for 6."}, "notes": ["In the calculated order, spins are opposed in all of the Cr–Ni pairs at 2.67 Å and in none of the Cr–Cr pairs at 3.72 Å. The real crystal's pattern can be another.", "The anisotropy field is 2K/M, the magnetic hardness is √(K/μ₀M²), and the bound on the energy product is for a coercivity as large as that field.", "The anisotropy is for 0 K, and includes the dipolar energy. We haven't tested the orbital moments against measurements.", "An element's sites are numbered as they come in the structure.", "The remaining notes are on the crystal's structure and ground state.", "r²SCAN puts the magnetic metals Cr, Fe and Co too low in energy beside many of their compounds, so one that has been made can seem unstable, most of all where that element is among its competing phases.", "r²SCAN can give a metal moments that are too large, or that the real one lacks, and can choose the wrong order."], "caution": "The crystal's structure or ground state is in some doubt; see the notes after the results.", "structure": {"cell": {"a": 5.342, "c": 7.436}, "sites": [["Cr", "4c", 0, 0.5, 0], ["Ni", "2a", 0, 0, 0], ["Rh", "2b", 0, 0, 0.5], ["Rh", "8f", 0.25, 0.25, 0.25]], "relaxed_in": "r²SCAN", "starting_structure": "a calculated one from the Alexandria database"}, "values": {"anisotropy_constant_MJ_per_m3": 0.77, "anisotropy_energy_meV_per_magnetic_atom": 0.17, "easy_axis": "c", "direction_is_clear_of_the_k_point_error": true, "anisotropy_field_T": 7.3, "magnetic_hardness_parameter": 3.7, "bound_on_the_energy_product_kJ_per_m3": 14, "spin_magnetisation_T": 0.27, "orbital_moments_μB": {"spins along c": {"Cr": -0.001, "Ni": 0.069, "Rh1": 0.047, "Rh2": 0.049}, "spins along a": {"Cr": 0.003, "Ni": 0.057, "Rh1": 0.04, "Rh2": 0.052}}}, "ground_state": {"method": "r²SCAN", "program": "dft", "energy_above_hull_meV_per_atom": 31, "magnetic_order": "ferrimagnetic", "kind_of_order_is_decided_in_this_method": false}, "notes_on_the_results": {"notes": ["Spin–orbit coupling is added to the collinear state by second variation. In r²SCAN the spin moments within atomic spheres are Cr 2.73, Ni −0.92, Rh1 −0.45, Rh2 −0.52 μB. The magnetic atoms are taken to be those of Cr and Ni.", "The easy axis is c. Spins at right angles to it, along a, cost 0.169 meV per magnetic atom more, so K = 0.77 MJ/m³, to within about 0.05 from the k-points and how they are summed.", "In meV per magnetic atom, the energy along a less that along c is made of +0.152 from spin–orbit coupling in second variation with smearing, +0.012 from removing the smearing and +0.005 from the dipolar fields between the atoms (without a sample's shape). Half the change in each element's spin–orbit energy is Cr +0.029, Ni +0.028, Rh +0.090. That splits what two elements cause together equally between them, and would add up to the first part if second order were exact.", "Orbital moments are means over a site's atoms, projected on orthogonalised (Löwdin) atomic orbitals, in second variation, and positive where parallel to the atom's spin.", "The dipolar part is summed over the spin density of the run without spin–orbit coupling. It leaves out each atom's field on itself, taking an atom to be all the points that lie nearest to it.", "In its projected form, r²SCAN sees the spin density only along the direction that is being tested, so a tilt of the spins away from that direction has no exchange field. Symmetry lets the spins cant when they lie along some of these directions. The projected form leaves out the energy of that canting, which can exceed the whole anisotropy, and reverse its sign.", "The finest k-mesh has 9,261 points. The directions' energies are summed on it by tetrahedra, which have no smearing but converge more slowly with the k-mesh. The density, the spin and orbital moments and the elements' shares have a Gaussian smearing of 0.1 eV. The PAW data and the cutoff, of 528 eV, are the defaults of the DFT code.", "The remaining notes are on the crystal's structure and ground state.", "The magnetic order is undecided, since the lowest states are too close to rank with confidence."]}, "run_times": {"this_property": ["r²SCAN single point (8 atoms, 7×7×7 k-mesh, spin-polarised): 26 s on 4 vCPUs (Intel Xeon).", "NumPy and SciPy, dipolar sum over the spin density: 6 s on 4 vCPUs (Intel Xeon).", "r²SCAN single point with force-theorem magnetic anisotropy, continued from the converged state, 2 runs (8 atoms, 7×7×7 k-mesh, spin-polarised): 4.3 min (14×14×14 k-mesh for the non-self-consistent bands) and 8.4 min (21×21×21 k-mesh for the non-self-consistent bands) on 4 vCPUs (Intel Xeon).", "Together these used 53 vCPU-minutes."]}}